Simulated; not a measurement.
{"formula": "SrV3O7", "space_group": "Pmmn", "property": "band gap and magnetic moments under pressure", "method": {"name": "r²SCAN+U (U = 1 eV on V), from cells of slightly less and more volume with the shape and atoms relaxed, at 0 K", "program": "dft", "known_error": "In our tests of r²SCAN on nine mostly stiff crystals without moments, the gap's dE/d ln V was on average 1.0 eV from the measured one and its dE/dP 7 meV per GPa, though a soft crystal's error per GPa can be many times that, and those tests say nothing of a magnet's slopes."}, "notes": ["The remaining notes are on the crystal's structure and ground state.", "r²SCAN+U can choose the wrong magnetic order, or give one to a crystal that really has none.", "A U can give moments to a compound with one d electron that really has none, as it does the metal SrVO₃, and VO₂, whose ions really pair."], "values": {"gap_slope_with_pressure_meV_per_GPa": -43.6, "gap_slope_with_log_volume_eV": 1.51, "least_direct_gap_slope_with_log_volume_eV": 1.29, "log_moment_slope_with_log_volume": 0.11, "hydrostatic_bulk_modulus_GPa": 34.7}, "structure": {"origin_choice": 2, "cell": {"a": 5.271, "b": 10.495, "c": 5.4}, "sites": [["Sr", "2a", 0.25, 0.25, 0.1446], ["V", "2b", 0.25, 0.75, 0.4094], ["V", "4e", 0.25, 0.0167, 0.622], ["O", "2b", 0.25, 0.75, 0.1084], ["O", "4e", 0.25, 0.049, 0.9143], ["O", "8g", 0.0132, 0.6205, 0.5385]], "relaxed_in": "r²SCAN+U (U = 1 eV on V)", "starting_structure": "a measured one from the Crystallography Open Database"}, "ground_state": {"method": "r²SCAN+U", "program": "dft", "energy_above_hull_meV_per_atom": 10, "band_gap_eV": 2.18, "magnetic_order": "antiferromagnetic"}, "notes_on_the_results": {"notes": ["With 2% less and more volume (steps of 0.02 in ln V), and the shape and atoms relaxed, in the same magnetic order, the pressure changes by +0.69 and −0.70 GPa, which is a bulk modulus of 34.7 GPa. Each 1% of volume changes a by 0.07%, b by −0.03% and c by 0.96%.", "The r²SCAN+U gap changes by −29 meV when squeezed and by +31 meV when stretched, so dE/d ln V is 1.51 eV and dE/dP is −43.6 meV per GPa.", "The least direct gap changes by −24 meV when squeezed and by +27 meV when stretched, so its dE/d ln V is 1.29 eV and its dE/dP is −37.1 meV per GPa.", "The integral of the spin density's size, which is 0.33 μB per atom, changes by −0.22% when squeezed and by +0.22% when stretched, so d ln m/d ln V is 0.11."]}, "run_times": {"this_property": ["r²SCAN+U relaxation in a fixed cell, 8 runs (22 atoms, 144 k-points, spin-polarised): from 71 s (3 steps) to 6.1 min (5 steps) on 16 vCPUs, summing to 22 min.", "r²SCAN+U single point with band energies, 3 runs (22 atoms, 144 k-points, bands at 23 k-points, spin-polarised): 27 to 31 s each on 16 vCPUs (AMD EPYC), summing to 89 s.", "Together these used 6.4 vCPU-hours."]}}